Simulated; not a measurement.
{"reaction": "[Ni(NO₃)(H₂O)₅]⁺ + NO₃⁻ ⇌ [Ni(NO₃)₂(H₂O)₄] + H₂O", "what": "Binding of NO₃⁻, to give Ni(II) with 2 × nitrate, at a net charge of 0", "ligand": {"name": "nitrate", "as_a_neutral_molecule": "HNO₃", "SMILES_without_its_movable_protons,_and_with_its_donors_numbered": "[O-:1][N+]([O-:2])=[O:3]"}, "about": "An equilibrium in water at 25 °C and infinite dilution, of the sort that decides what wet etches, cleans and polishes dissolve and keep in solution. A complex here has one central atom, and is given in its lowest form found, with whatever number of bound waters that has. Ions and ligands are crossed to fill series, so many of these species would really precipitate, polymerise or react further, or form too slowly to be seen, and none of that is considered.", "series": ["Binding of NO₃⁻, to give M(II) with 2 × nitrate, at a net charge of 0", "Binding of L, with a charge of −1, to give Ni(II) with 2 × L, at a net charge of 0", "Binding of NO₃⁻, to give Ni(II) with n × nitrate, at a net charge of +2 − n"], "method": {"solvent": "There are two models of the water, both inside a continuum. The fuller one gives each solute 12 explicit outer waters, beyond any that are bound to its centre. The other has no outer waters. The continuum has no hydrogen bonds, and hydrates small or highly charged ions too weakly, so without outer waters a reaction that neutralises charge is often too favourable by many powers of ten.", "structures": "The learned potential OrbMol-v2, with a cheap continuum and corrections from DFT, searched the number of bound waters, the donors, the protons' places, the shape and the conformation. The lowest forms were then relaxed in B3LYP-D4 by PySCF, in C-PCM water with SMD's radii, with def2-SVP on H to F, def2-TZVP on heavier atoms (less the main groups' f functions), and diffuse functions on N, chalcogens and halogens. They were ranked by their free energy in ωB97M-V, the main method, less 8 kJ/mol for each bound water, which is our estimate of its gain from outer waters. The lowest was given outer waters, as were any close second and any likely form with one or two more bound waters, which may last only among outer ones. The lowest of those was then taken, by that method and the potential's vibrations, or by DFT's own where those were in doubt. It's used in every method. The model with no outer waters uses the form from which that cluster was begun, which needn't be its own lowest. Except under its clusters, a species is described below as it is with no outer waters.", "outer_waters": "The learned potential searched about 250 arrangements of the outer waters on that form, and B3LYP-D4 relaxed the whole of the likeliest cluster in which the solute keeps its protons and ligands. Its vibrations are from one-sided differences of DFT's forces, less the potential's estimate of their anharmonic error. A solute X has the chemical potential of X(H₂O)₁₂, less that of (H₂O)₁₂ at a twelfth of the liquid's concentration. One minimum so stands for the liquid's many arrangements. Bound waters may come off as it relaxes, which leaves more than 12 outer ones, and those further ones are subtracted at water's own chemical potential. The solute's conformation isn't searched again among the waters, so it may keep an inner hydrogen bond that they would really open. A free ligand, or an ion with only water's ligands, usually has the mean of two or three independent searches. Any CCSD(T) value with outer waters is ωB97M-V's, plus what CCSD(T) changes in the reaction without them, in which each proton is for this counted as H₃O⁺ less H₂O. There is none if a species has another form among the waters.", "free_energies": "All methods share the terms for nuclear motion: a rigid rotor with B3LYP-D4's unscaled harmonic vibrations, from differences of its forces, with Grimme's free-rotor entropy for modes under about 100 cm⁻¹. Small imaginary wavenumbers, which waters' nearly free turns often give, count as real. The terms include the spin's multiplicity and the symmetry number, which for a complex and its clusters is that of its donors on the nearest ideal polyhedron, halved if it's chiral and its ligand isn't. A linear complex has the whole molecule's, if that is larger. Other forms, conformers and orbital degeneracy aren't counted. Solutes are at 1 mol/L, and water is the pure liquid.", "energies": "Final energies are single points by PySCF, in the def2-TZVPD basis with density fitting, in SMD's continuum of water at 25 °C, with SMD18's radii for Br and I and at least 2 Å for each metal. Elements past Kr have def2's scalar-relativistic core potentials, and there is no other relativity, no spin–orbit coupling and no counterpoise correction. The second continuum is C-PCM, with 1.2 times the van der Waals radii (1.32 Å for H, and at least 2.4 Å for metals) and no surface tensions. The values in a vacuum are on the same structures. There most ions with two or more negative charges don't bind their last electrons, which only the basis holds in. Open shells are unrestricted. Several fillings of the centre's open shell were tried where its levels lie close.", "water": "With outer waters, a water molecule's chemical potential is the step from (H₂O)₁₂ to (H₂O)₁₃, by the means of about 16 searches of each. Without them, it's that of one molecule in the continuum, at 55.34 mol/L.", "properties": "Charges, spins and Wiberg's bond orders are of ωB97M-V's orbitals in SMD, in intrinsic atomic orbitals that are built on the free atoms' Hartree–Fock orbitals. The frontier levels are that calculation's too, where the lowest empty one is often a diffuse state, and the dipole is about the centre of mass.", "tests": "Of 464 species that were searched again with twice the starts, 13 came out over 14 kJ/mol lower with outer waters, which is 2.5 powers of ten in a constant, and 13 as much higher. The largest fall was 25 kJ/mol. Of 925 searches of outer waters on ions that had several, 1 ended over 25 kJ/mol above their middle one, or the lower of two. Such a stray is left out, but wouldn't be noticed in a complex with a ligand, which nearly always has only one. In 189 reactions with no outer waters, ωB97M-V/def2-QZVPPD was 2.9 kJ/mol from the main method on average (4.2% of their free energies' mean size). In 189 reactions with no outer waters, ωB97M-V by Psi4 was 0.9 kJ/mol from the main method on average (1.3% of their free energies' mean size).", "runs": "The runs below include those on rival forms, whose warnings needn't apply to the forms that are used."}, "results": [{"model": "with 12 outer waters", "equation": "[Ni(NO₃)(H₂O)₅]⁺ + NO₃⁻ ⇌ [Ni(NO₃)₂(H₂O)₄] + H₂O", "known_error": "Against 553 binding constants that were measured, or follow from measured constants, ωB97M-V's values with 12 outer waters were 2.5 powers of ten off on average (50% of their mean size), with a mean error of +1.8. The other methods' average misses were: PBE0-D3(BJ) 3.3, r²SCAN-D4 2.9, CCSD(T) 2.5 (on 131). Between like-charged cases that differ only in the ion or the ligand, the 2741 changes were off by 67% of their measured mean size, and 92% of the 1754 of a power of ten or more had the right sign. Within one oxidation state, the 2708 changes were off by 67% of their measured mean size, and 92% of the 1736 of a power of ten or more had the right sign. The check of ωB97M-V, whose marks were 2 powers of ten, 50% and 85%, was missed. For the 270 with a ligand that we class, like this one, as binding by one donor, the mean error was +0.3, with a standard deviation of 1.9. For the 47 with this case's charges, the mean error was +0.0, with a standard deviation of 2.1. For the 43 with this ion, the mean error was +3.4, with a standard deviation of 2.5. For the 27 with this ligand, the mean error was +0.6, with a standard deviation of 1.5.", "scatter": "Independent searches of one solute's outer waters scatter by about 6 kJ/mol, which here is a standard deviation of about 1.5 in the value.", "log₁₀ K of binding": {"ωB97M-V": 1.9, "PBE0-D3(BJ)": 1.8, "r²SCAN-D4": 2.0}, "agreement": "The 3 methods agree in sign, and span 0.2, or 11% of ωB97M-V's value. They share the structures and the model of the water, whose errors aren't in that spread."}, {"model": "with no outer waters", "equation": "[Ni(NO₃)(H₂O)₅]⁺ + NO₃⁻ ⇌ [Ni(NO₃)₂(H₂O)₄] + H₂O", "known_error": "Against 553 binding constants that were measured, or follow from measured constants, ωB97M-V's values with no outer waters were 9.3 powers of ten off on average (185% of their mean size), with a mean error of +9.3. The other methods' average misses were: PBE0-D3(BJ) 10.0, r²SCAN-D4 10.1, LC-ωPBE-D3(BJ) 10.4, CCSD(T) 9.1 (on 188). Between like-charged cases that differ only in the ion or the ligand, the 2741 changes were off by 121% of their measured mean size, and 93% of the 1754 of a power of ten or more had the right sign. Within one oxidation state, the 2708 changes were off by 120% of their measured mean size, and 93% of the 1736 of a power of ten or more had the right sign. The check of ωB97M-V, whose marks were 2 powers of ten, 50% and 85%, was missed. For the 270 with a ligand that we class, like this one, as binding by one donor, the mean error was +6.9, with a standard deviation of 5.1. For the 47 with this case's charges, the mean error was +7.4, with a standard deviation of 4.2. For the 43 with this ion, the mean error was +9.3, with a standard deviation of 5.4. For the 27 with this ligand, the mean error was +2.0, with a standard deviation of 1.7.", "log₁₀ K of binding": {"ωB97M-V": 0.1, "PBE0-D3(BJ)": 0.0, "r²SCAN-D4": 0.9, "LC-ωPBE-D3(BJ)": -0.3}, "agreement": "The 4 methods differ in sign, and span 1.2. They share the structures and the model of the water, whose errors aren't in that spread.", "in_another_continuum": {"ωB97M-V in C-PCM": 1.7}}], "free_energy's_parts_kJ_per_mol": {"ωB97M-V energy in a vacuum": -424.7, "ωB97M-V SMD solvation": 407.7, "B3LYP-D4 nuclear motion, with spin and symmetry": 16.6, "total with no outer waters": -0.4, "ωB97M-V change to the model with outer waters": -10.6, "total with 12 outer waters": -11.0}, "species": [{"species": "[Ni(NO₃)(H₂O)₅]⁺", "spin": "triplet", "spins_tried": ["triplet"], "ωB97M-V_⟨S²⟩": 2.003, "coordination_number": 6, "shape": "octahedral", "opposite_each_other": ["H₂O and H₂O", "H₂O and H₂O", "H₂O and O of NO₃"], "bonds_to_the_centre": [{"donor": "O of NO₃", "B3LYP-D4_lengths_Å": [2.087], "ωB97M-V_bond_orders": [0.17]}, {"donor": "H₂O", "B3LYP-D4_lengths_Å": [2.083, 2.085, 2.085, 2.085, 2.086], "ωB97M-V_bond_orders": [0.17, 0.16, 0.16, 0.17, 0.16]}], "ωB97M-V_charges_e": {"Ni": 1.41, "NO₃": -0.84, "H₂O, on average": 0.09}, "ωB97M-V_spin_on_the_centre": 1.78, "most_positive_proton": {"on": "O", "ωB97M-V_charge_e": 0.436, "B3LYP-D4_bond_length_Å": 0.972}, "ωB97M-V_levels_eV": {"highest filled": -10.445, "lowest empty": 0.474}, "ωB97M-V_dipole_D": 14.17, "ωB97M-V_SMD_solvation_energy_kJ_per_mol": -369.9, "B3LYP-D4_zero_point_energy_kJ_per_mol": 368.1, "symmetry_number": 4, "searched": {"relaxations by the learned potential": 528, "constitutions ranked by DFT": 27, "forms that DFT began to relax": 11}, "other_forms": [{"form": "[Ni(NO₃)(H₂O)₄]⁺", "spin": "triplet", "shape": "octahedral", "donors": {"O of NO₃": 2, "H₂O": 4}, "free_energy_above_it_with_no_outer_waters_kJ_per_mol": {"ωB97M-V": 11.1, "PBE0-D3(BJ)": 9.5, "r²SCAN-D4": 10.6, "LC-ωPBE-D3(BJ)": 7.0}}], "its_clusters_with_outer_waters": [{"hydrogen_bonds_given_to_the_outer_waters": 9, "hydrogen_bonds_taken_from_them": 5, "ωB97M-V_charge_on_them_e": 0.4, "B3LYP-D4_bonds_to_the_centre_Å": {"O of NO₃": [2.148], "H₂O": [2.072, 2.077, 2.09, 2.1, 2.103]}, "ωB97M-V_chemical_potential_less_that_with_no_outer_waters_kJ_per_mol": -8.1}]}, {"species": "NO₃⁻", "spin": "singlet", "ωB97M-V_most_negative_donor's_charge_e": -0.6, "ωB97M-V_levels_eV": {"highest filled": -9.76, "lowest empty": 1.329}, "ωB97M-V_dipole_D": 0.0, "ωB97M-V_SMD_solvation_energy_kJ_per_mol": -255.6, "B3LYP-D4_zero_point_energy_kJ_per_mol": 36.6, "symmetry_number": 6, "searched": {"relaxations by the learned potential": 132, "constitutions ranked by DFT": 1, "forms that DFT began to relax": 1}, "its_clusters_with_outer_waters": [{"hydrogen_bonds_given_to_the_outer_waters": 0, "hydrogen_bonds_taken_from_them": 5, "ωB97M-V_charge_on_them_e": -0.22, "ωB97M-V_chemical_potential_less_that_with_no_outer_waters_kJ_per_mol": 8.0}, {"hydrogen_bonds_given_to_the_outer_waters": 0, "hydrogen_bonds_taken_from_them": 5, "ωB97M-V_charge_on_them_e": -0.22, "ωB97M-V_chemical_potential_less_that_with_no_outer_waters_kJ_per_mol": 6.3}, {"hydrogen_bonds_given_to_the_outer_waters": 0, "hydrogen_bonds_taken_from_them": 6, "ωB97M-V_charge_on_them_e": -0.24, "ωB97M-V_chemical_potential_less_that_with_no_outer_waters_kJ_per_mol": 8.5}]}, {"species": "[Ni(NO₃)₂(H₂O)₄]", "spin": "triplet", "spins_tried": ["triplet"], "ωB97M-V_⟨S²⟩": 2.003, "coordination_number": 6, "shape": "octahedral", "opposite_each_other": ["H₂O and H₂O", "H₂O and O of NO₃", "H₂O and O of NO₃"], "bonds_to_the_centre": [{"donor": "O of NO₃", "B3LYP-D4_lengths_Å": [2.094, 2.094], "ωB97M-V_bond_orders": [0.17, 0.17]}, {"donor": "H₂O", "B3LYP-D4_lengths_Å": [2.074, 2.084, 2.086, 2.087], "ωB97M-V_bond_orders": [0.17, 0.17, 0.16, 0.17]}], "ωB97M-V_charges_e": {"Ni": 1.4, "NO₃, on average": -0.84, "H₂O, on average": 0.07}, "ωB97M-V_spin_on_the_centre": 1.78, "most_positive_proton": {"on": "O", "ωB97M-V_charge_e": 0.435, "B3LYP-D4_bond_length_Å": 0.971}, "ωB97M-V_levels_eV": {"highest filled": -10.284, "lowest empty": 0.576}, "ωB97M-V_dipole_D": 17.97, "ωB97M-V_SMD_solvation_energy_kJ_per_mol": -187.0, "B3LYP-D4_zero_point_energy_kJ_per_mol": 346.5, "symmetry_number": 2, "searched": {"relaxations by the learned potential": 792, "constitutions ranked by DFT": 48, "forms that DFT began to relax": 10}, "other_forms": [{"form": "[Ni(NO₃)₂(H₂O)₃]", "spin": "triplet", "shape": "octahedral", "donors": {"O of NO₃": 3, "H₂O": 3}, "free_energy_above_it_with_no_outer_waters_kJ_per_mol": {"ωB97M-V": 3.8, "PBE0-D3(BJ)": 2.7, "r²SCAN-D4": 3.6, "LC-ωPBE-D3(BJ)": 0.0}}, {"form": "[Ni(NO₃)₂(H₂O)₂]", "spin": "triplet", "shape": "octahedral", "donors": {"O of NO₃": 4, "H₂O": 2}, "free_energy_above_it_with_no_outer_waters_kJ_per_mol": {"ωB97M-V": 12.7, "PBE0-D3(BJ)": 11.6, "r²SCAN-D4": 10.6, "LC-ωPBE-D3(BJ)": 6.6}}], "B3LYP-D4_harmonic_wavenumbers_cm⁻¹": "18 30 47 57 75 88 108 116 131 140 151 158 166 173 185 209 221 234 250 266 306 335 352 354 364 462 529 566 601 606 630 668 728 739 759 762 823 828 830 1102 1108 1324 1339 1458 1460 1571 1579 1581 1590 3457 3644 3700 3747 3791 3792 3802 3822", "B3LYP-D4_atoms_Å": "Ni 0.000 0.000 0.000; O -0.135 -2.079 0.214; N -0.158 -2.749 1.295; O -0.326 -2.168 2.388; O -0.015 -3.972 1.237; O 0.954 -0.458 -1.807; N 1.991 0.130 -2.258; O 2.488 1.080 -1.618; O 2.477 -0.259 -3.322; O -0.939 0.397 1.806; O -1.807 -0.094 -1.039; O 0.115 2.038 -0.420; O 1.832 0.008 1.000; H 0.088 2.591 0.378; H 2.469 0.506 0.455; H -2.295 0.746 -1.048; H -1.888 0.575 1.707; H 1.805 0.466 1.856; H -0.872 -0.479 2.254; H 1.004 2.172 -0.805; H -2.427 -0.749 -0.678", "its_clusters_with_outer_waters": [{"hydrogen_bonds_given_to_the_outer_waters": 6, "hydrogen_bonds_taken_from_them": 6, "ωB97M-V_charge_on_them_e": 0.23, "B3LYP-D4_bonds_to_the_centre_Å": {"O of NO₃": [2.105, 2.176], "H₂O": [2.045, 2.063, 2.078, 2.08]}, "ωB97M-V_chemical_potential_less_that_with_no_outer_waters_kJ_per_mol": -20.2}], "the_first_cluster's_B3LYP-D4_atoms_Å": "Ni 0.000 0.000 0.000; O 0.668 -1.319 1.498; N -0.013 -2.134 2.184; O -1.197 -1.864 2.481; O 0.518 -3.187 2.558; O 1.761 -0.793 -1.002; N 2.042 -0.677 -2.230; O 1.708 0.372 -2.841; O 2.646 -1.580 -2.807; O -1.622 0.561 1.176; O -1.015 -1.460 -1.010; O -0.560 1.295 -1.505; O 1.268 1.397 0.872; H -0.626 2.241 -1.218; H 1.767 1.893 0.173; H -1.815 -1.175 -1.512; H -2.479 0.668 0.653; H 0.754 2.069 1.369; H -1.741 -0.206 1.775; H 0.157 1.247 -2.165; H -1.204 -2.375 -0.665; O 0.786 -5.265 -0.903; H 1.435 -4.611 -0.540; H 0.966 -6.089 -0.426; O 2.644 2.573 -1.160; H 2.370 1.960 -1.868; H 2.277 3.432 -1.422; O -1.589 -3.978 -0.358; H -0.769 -4.515 -0.477; H -1.926 -4.171 0.545; O -0.694 2.974 1.999; H -1.202 2.132 1.915; H -0.912 3.355 2.863; O 0.181 0.025 -5.209; H 0.143 -0.923 -5.408; H 0.786 0.095 -4.442; O -3.820 0.906 -0.214; H -3.813 1.850 -0.506; H -3.675 0.381 -1.035; O 2.452 -3.370 0.172; H 2.042 -3.294 1.052; H 2.249 -2.512 -0.254; O -2.289 0.954 -4.440; H -1.395 0.628 -4.714; H -2.127 1.830 -4.057; O -2.618 -4.307 2.240; H -2.239 -3.448 2.517; H -3.576 -4.164 2.225; O -3.183 -0.608 -2.425; H -2.879 -0.051 -3.192; H -3.801 -1.259 -2.789; O -0.975 3.799 -0.571; H -0.430 4.559 -0.826; H -0.847 3.679 0.402; O -3.694 3.564 -0.959; H -3.912 3.701 -1.893; H -2.726 3.738 -0.891"}], "run_times": ["a search by a learned potential (OrbMol-v2, with a cheap continuum), with single points by B3LYP-D4 in C-PCM water in PySCF, 3 runs (3 to 20 atoms): 18 to 374 s each on 8 vCPUs (AMD EPYC).", "relaxation of the likeliest forms by B3LYP-D4 in C-PCM water, in PySCF (20 atoms): 810 s on 8 vCPUs (AMD EPYC).", "a search by a learned potential (OrbMol-v2, with a cheap continuum), with single points and forces by B3LYP-D4 in C-PCM water in PySCF, 2 runs (20 to 23 atoms): 492 to 906 s each on 8 vCPUs (AMD EPYC).", "relaxation of the likeliest forms by B3LYP-D4 in C-PCM water, in PySCF, 3 runs (21 to 23 atoms): 340 to 993 s each on 16 vCPUs (AMD EPYC, Intel Xeon).", "relaxation of the likeliest forms by B3LYP-D4 in C-PCM water, in PySCF, 2 runs (3 to 4 atoms): 17 to 21 s each on 4 vCPUs (AMD EPYC).", "vibrations by B3LYP-D4 in C-PCM water, in PySCF, 2 runs (3 to 4 atoms): 5 to 14 s each on 4 vCPUs (AMD EPYC, Intel Xeon).", "def2-TZVPD single points in PySCF, in four functionals in SMD water, and in ωB97M-V also in C-PCM and a vacuum, 10 runs (3 to 21 atoms): 11 to 2,137 s each on 4 vCPUs (AMD EPYC, Intel Xeon).", "vibrations by B3LYP-D4 in C-PCM water, in PySCF, 5 runs (15 to 21 atoms): 304 to 862 s each on 16 vCPUs (AMD EPYC).", "a search of outer waters by a learned potential (OrbMol-v2, with a cheap continuum), 5 runs (40 to 57 atoms): 620 to 1,299 s each on 32 vCPUs (AMD EPYC).", "relaxation with outer waters by B3LYP-D4 in C-PCM water, in PySCF, 2 runs (56 to 57 atoms): 1,352 to 2,001 s each on 32 vCPUs (AMD EPYC).", "vibrations with outer waters by B3LYP-D4 in C-PCM water, in PySCF, 12 runs (40 to 57 atoms): 1,091 to 3,211 s each on 32 vCPUs (AMD EPYC, Intel Xeon).", "def2-TZVPD single points in PySCF, in three functionals in SMD water, 2 runs (56 to 57 atoms): 1,220 to 1,319 s each on 32 vCPUs (AMD EPYC, Intel Xeon).", "relaxation with outer waters by B3LYP-D4 in C-PCM water, in PySCF, 3 runs (40 atoms): 320 to 703 s each on 16 vCPUs (AMD EPYC, Intel Xeon).", "def2-TZVPD single points in PySCF, in three functionals in SMD water, 3 runs (40 atoms): 1,095 to 1,129 s each on 8 vCPUs (Intel Xeon).", "a search by a learned potential (OrbMol-v2, with a cheap continuum), with single points by B3LYP-D4 in C-PCM water in PySCF (24 atoms): 383 s on 16 vCPUs (AMD EPYC).", "a search by a learned potential (OrbMol-v2, with a cheap continuum), with single points and forces by B3LYP-D4 in C-PCM water in PySCF, 2 runs (21 atoms): 705 to 875 s each on 16 vCPUs (AMD EPYC)."]}